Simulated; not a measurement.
{"formula": "WMoO6", "space_group": "Amm2", "property": "point defect", "of": {"defect": "interstitial H"}, "method": {"name": "DD-RSH-CAM supercell at one k-point, with the atoms held where r²SCAN left them after a search in PBEsol, and corrected for its size", "program": "VASP 6.6.1, with our DFT code for the band gap and the permittivities, and pydefect 0.10.1 for the correction", "known_error": "Hydrogen's levels were 0.13 eV from measured ones on average in eight semiconductors."}, "notes": ["Charges from +1 to −1 were calculated, in a supercell of 64 atoms whose images lie 10.7 Å apart. There, at one mean-value k-point, away from Γ, VASP relaxed nine defect structures with PBEsol, and then, with r²SCAN, the best at each charge that the defect held. A relaxation stops, often at its first step in the second functional, once it is predicted to gain under 4 meV more in the first or 8 meV in the second, and that gain is counted. One that runs out of steps may have up to 50 meV left. The size correction (after Kumagai and Oba) uses a static permittivity of 9 to 176 by axis.", "Only its likeliest places were calculated, so a lower one may have been missed.", "The remaining notes are on the crystal's structure and ground state.", "The gap in r²SCAN is typically 20 to 30% too narrow, by our tests."], "caution": "Some of these results are doubtful; see the notes after them.", "values": {"stable_charges": null, "transition_levels": null}, "structure": {"cell": {"a": 7.364, "b": 5.512, "c": 5.559}, "sites": [["W", "2a", 0, 0, 0], ["Mo", "2b", 0.5, 0, 0.1482], ["O", "4c", 0.2509, 0, 0.0693], ["O", "4d", 0, 0.2455, 0.7965], ["O", "4e", 0.5, 0.2443, 0.3425]], "relaxed_in": "r²SCAN", "starting_structure": "a calculated one from the Materials Project"}, "ground_state": {"method": "r²SCAN", "program": "our DFT code", "energy_above_hull_meV_per_atom": 7, "magnetic_order": "none"}, "notes_on_the_results": {"notes": ["VASP then ran DD-RSH-CAM on two of the defect's structures and on the perfect cell, with the atoms held. Those are the states that were stable in r²SCAN or might become so, and the hybrid hasn't tested any other charge. The valence-band top is the perfect cell's highest level, moved by r²SCAN's step from its k-point to the true top, and the gap of 3.6 eV is DD-RSH-CAM's by our DFT code. These values leave out spin–orbit coupling, which narrows the ground state's gap by 0.07 eV. DD-RSH-CAM's share of exact exchange falls from 100% at short range to 20% at long range, which is the inverse of the crystal's electronic permittivity, and is half way between at 0.4 Å. Where a band edge is made of d levels whose shell isn't full, DD-RSH-CAM's gap can be far too wide: by 1 to 3 eV in the monoxides from MnO to NiO (Liu et al., 2020, J. Phys.: Condens. Matter 32, 015502). In our tests it is 0.7 eV too wide in TiO₂, whose shell is empty, and in LiCoO₂, whose cobalt has no moment, it is 6.5 eV where HSE06 gives 4.2.", "Its levels in DD-RSH-CAM aren't settled, since at a charge of 0 a carrier has a wide orbital, which in so small a cell gains up to 0.4 eV too much by exchange with itself.", "Counting from the valence-band top, the study from r²SCAN's energies, in HSE06's gap of 2.7 eV, has (+1/0) shallow, under 0.01 eV from the conduction-band bottom by a hydrogen-like model.", "These further numbers aren't settled. By DD-RSH-CAM's own states, at +1 and 0, (+1/0) lies 0.33 eV below the conduction-band bottom. The energy of so spread an electron depends on the cell. At its one k-point, the perfect crystal's lowest empty level lies 0.21 eV above the conduction-band bottom, and the electron gains up to 0.37 eV by exchange with itself.", "Another form of this crystal is 4 meV per atom lower, so this one may be unstable to a distortion that this supercell can't hold."]}, "run_times": {"this_property": ["Our DFT code, r²SCAN DFPT permittivity and Born charges with their ground state (8 atoms, 128 k-points, further k-points of its own for the field's response): 12 s on 16 vCPUs (AMD EPYC).", "Our DFT code, RPA@r²SCAN dielectric matrix at one q-point with its ground state (8 atoms, 4 k-points, 1,013 empty bands, 150 eV screening cutoff): 10 s on 16 vCPUs (AMD EPYC).", "Our DFT code, DD-RSH-CAM single point (8 atoms, 72 k-points): 21 s on 16 vCPUs (AMD EPYC).", "Our DFT code, DD-RSH-CAM's screened stand-in single point with band energies (8 atoms, 72 k-points, bands at 2 k-points): 33 s on 16 vCPUs (AMD EPYC).", "Our DFT code, r²SCAN single point (8 atoms, 72 k-points): 5 s on 4 vCPUs (AMD EPYC).", "Our DFT code, HSE06 single point with band energies (8 atoms, 72 k-points, bands at 2 k-points): 24 s on 16 vCPUs (AMD EPYC).", "Our DFT code, r²SCAN single point with band energies (8 atoms, 200 k-points, bands at 4 k-points): 11 s on 4 vCPUs (AMD EPYC).", "Our DFT code, r²SCAN DFPT Γ-point phonons, permittivity and Born charges with their ground state (8 atoms, 128 k-points, further k-points of its own for the field's response): 18 s on 16 vCPUs (AMD EPYC).", "Our DFT code, r²SCAN DFPT Γ-point phonons with their ground state (8 atoms, 512 k-points): 22 s on 16 vCPUs (AMD EPYC).", "pydefect, finite-size charge corrections, 12 runs: 3 to 4 s each on 4 vCPUs (AMD EPYC), summing to 38 s.", "Its runs, timed or not, include those on the perfect crystal, and the semilocal search for the defect's structures."]}}